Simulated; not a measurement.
{"material": "amorphous SiO₂/largely crystalline HfO₂ with an oxide layer of 50% Ga and 50% Sn, at 3.6×10¹⁴ cations/cm²", "family": "thinner and thicker dipole layers between amorphous silica and largely crystalline hafnia", "design": {"dopant": "Sn", "codopant": "Ga", "share": 50, "cations": 4}, "added_cations_1e14_per_cm2": {"Ga": 1.81, "Sn": 1.81}, "method": "Learned potentials made this structure. NEP89 quenched the two films, and PET-MAD relaxed them, and then, with every mass set to 25 u, melted the middle of the stack at 5000 K, held it at 3200 K for 4.5 ps, cooled it to 1400 K in 9 ps and then to 100 K, and relaxed it. r²SCAN at 500 eV (PAW, Γ point, dipole correction) then relaxed it for up to 12 steps, towards 0.12 eV/Å. Atoms tagged 0 stayed where the potentials put them, and those tagged 2 moved as one body. The undoped stacks' and crystalline oxides' values were calculated beforehand in the DFT code, with the same PAW files. A threshold shift is the vacuum step of a blank, which is the same stack with a layer of HfO₂, less this stack's. The blank's layer has as many cations as this one. What HSE06 adds to the blank is taken from a blank with eight. No cell was tested for whether bonds still join the silica to the hafnia.", "check_against_measurements": "At this dose the method failed its check. With La, Al and Y, mean shifts from the blank were 0.165 V off, where predicting no shift gives 0.166, though the three came out in the measured order. From the stack with no layer, which wasn't the check's zero, they were 0.05 V off. The measured values were interpolated or scaled from other doses, and the other elements and quantities are unchecked at this one. No measured shift was compared for Ga. No measured shift was compared for Sn.", "limits": "There is no silicon channel, gate metal or fixed charge, and the layer was put at the interface by hand. The potentials have no explicit long-range electrostatics. PET-MAD's energies favour large dipoles more than r²SCAN's do, so it probably exaggerates differences between layers. The slab's free faces can set its gap. The melt's height is fixed by an assumed volume for each oxide, which the added thickness mostly repeats.", "note": "This is one small glass. Its step scatters from glass to glass by 0.6 to 1.2 V, depending on the layer, so only the mean of many is a prediction. A state's shares are as the DFT code divides it among the atoms, and another division would give other shares.", "zero_of_the_shifts": "The blank only adds HfO₂ to HfO₂, which should shift nothing, yet its vacuum step lies 0.21 ± 0.05 V from that of the stack with no layer, for an unknown cause. So the zero of these shifts is unsure by about that much, and those from the blank were mostly more negative than the measured ones.", "threshold_shift_of_all_cells_V": {"mean": 0.028, "standard_error": 0.079, "cells": 119, "mean_from_the_stack_with_no_layer": 0.277}, "r2SCAN": {"vacuum_step_hafnia_less_silica_eV": -1.623, "slab_gap_eV": 3.41, "highest_filled_state_shares": {"O": 0.93, "Si": 0.0, "Hf": 0.04, "Sn": 0.01, "Ga": 0.02}, "lowest_empty_state_shares": {"O": 0.56, "Si": 0.05, "Hf": 0.04, "Sn": 0.31, "Ga": 0.04}, "threshold_shift_V": -0.169, "largest_force_left_eV_per_angstrom": 0.068, "dopants": {"Ga": {"effective_coordination_number": 3.94, "oxygen_bond_angstrom": 1.88, "share_of_its_oxygens_on_Si": 0.5, "share_of_its_oxygens_on_Hf": 0.62}, "Sn": {"effective_coordination_number": 4.98, "oxygen_bond_angstrom": 2.026, "share_of_its_oxygens_on_Si": 0.3, "share_of_its_oxygens_on_Hf": 0.7}}, "Si_O_Si_bridges": 43, "oxygens_on_one_Si": 10, "O_O_bonds": 0}, "structure_from_the_learned_potentials": {"cell_angstrom": [10.5, 10.5, 28.0], "elements": "O Si O O O O O O O O O O O Si Si Si O O Si Si O O O O Si Si O Si Si O Si O Si O O O O Si O Si Si O O O Si O O O O O Si O O O O O O O Si O Si O Si O O Si Si Si Si O O O O Hf O O O Hf O O O Hf O O Hf O O Hf Hf O O Hf O O O O Hf O O O O Hf Hf O Hf O Hf Hf O Hf O O O Hf O O Hf O O Hf O O O Hf Hf O Hf O O O O Hf Hf O O Hf O O O O O Hf O O Sn Ga Ga O O O O O Sn O O", "tags": "10011000111011110011001000001110011011000111110101101001111000011100110012112122211122112221111112212122222121121222112122112111221221122111222111111111111", "positions_angstrom": [[4.366, 2.997, 14.722], [8.002, 7.991, 6.276], [7.133, 3.147, 7.647], [8.003, 6.503, 9.716], [1.222, 6.615, 10.848], [8.863, 3.274, 5.74], [6.727, 7.056, 5.89], [1.797, 2.548, 8.726], [9.458, 6.894, 12.253], [5.868, 10.04, 13.147], [1.073, 7.17, 13.66], [3.029, 1.208, 6.812], [7.37, 8.309, 11.93], [6.589, 9.721, 11.723], [0.471, 3.35, 12.323], [4.409, 9.388, 13.608], [7.755, 9.486, 5.615], [6.931, 1.698, 5.391], [4.206, 6.291, 12.857], [8.134, 2.627, 13.667], [6.109, 5.636, 8.023], [7.339, 0.576, 7.751], [0.268, 3.282, 10.698], [2.779, 5.827, 8.628], [5.842, 5.8, 6.436], [6.678, 1.872, 8.518], [9.803, 2.257, 8.195], [6.895, 0.259, 6.192], [4.575, 8.757, 9.619], [4.25, 7.936, 12.835], [0.521, 6.473, 12.31], [10.271, 7.116, 8.408], [10.006, 3.238, 6.877], [9.751, 9.57, 12.348], [3.401, 0.121, 13.183], [5.298, 10.439, 6.194], [6.185, 4.809, 10.533], [6.169, 3.292, 11.169], [10.113, 4.796, 7.323], [2.876, 5.554, 7.028], [8.895, 7.682, 9.066], [6.844, 2.318, 10.046], [7.074, 3.054, 12.503], [3.273, 5.622, 14.022], [8.769, 8.266, 12.786], [7.794, 0.217, 11.186], [8.03, 8.326, 7.861], [3.652, 5.89, 11.339], [1.516, 6.285, 6.443], [4.671, 2.817, 11.606], [9.342, 10.22, 10.901], [4.183, 9.732, 8.36], [7.478, 3.588, 14.902], [0.881, 2.665, 6.228], [4.234, 6.1, 6.305], [9.33, 8.931, 9.949], [5.382, 9.739, 10.635], [3.135, 8.123, 9.997], [2.71, 6.56, 10.155], [3.01, 3.944, 6.835], [10.464, 6.344, 6.984], [6.355, 4.455, 5.62], [4.367, 0.51, 7.398], [0.716, 4.902, 12.748], [10.368, 0.814, 10.263], [6.442, 6.077, 9.53], [2.219, 2.569, 7.147], [7.271, 3.165, 6.035], [0.334, 2.202, 9.482], [5.536, 7.432, 9.62], [9.401, 7.14, 5.978], [5.075, 1.674, 8.3], [7.504, 2.164, 18.893], [9.25, 10.173, 22.181], [3.982, 2.112, 18.92], [8.831, 10.1, 16.738], [5.75, 8.71, 20.788], [9.344, 6.171, 18.536], [2.25, 0.932, 20.601], [2.251, 3.458, 20.79], [7.5, 0.967, 22.557], [1.572, 5.753, 14.995], [4.204, 9.023, 15.146], [9.222, 7.507, 17.044], [7.499, 7.591, 21.078], [3.998, 6.217, 22.549], [5.631, 5.585, 13.274], [4.007, 3.274, 17.2], [2.25, 10.175, 22.183], [4.001, 9.025, 22.609], [9.248, 0.927, 20.598], [5.828, 0.724, 18.535], [5.757, 2.107, 17.018], [1.752, 2.509, 12.81], [9.611, 2.916, 13.079], [7.49, 7.277, 18.996], [7.418, 3.242, 17.012], [4.0, 0.967, 22.553], [2.25, 8.708, 20.791], [8.167, 1.147, 14.269], [5.751, 6.184, 20.596], [2.236, 6.015, 18.378], [4.0, 2.342, 21.082], [9.25, 3.453, 20.793], [5.75, 4.926, 22.178], [7.497, 3.777, 22.608], [3.998, 7.593, 21.08], [0.655, 3.289, 17.056], [7.499, 9.025, 22.605], [4.254, 8.784, 17.098], [5.624, 4.608, 16.533], [0.501, 3.774, 22.608], [4.089, 4.778, 18.616], [5.751, 10.176, 22.181], [9.252, 8.704, 20.79], [0.497, 6.215, 22.558], [9.23, 0.835, 18.465], [0.362, 10.106, 18.467], [9.253, 6.177, 20.597], [2.258, 0.62, 18.482], [2.244, 6.181, 20.599], [4.001, 3.776, 22.608], [0.367, 4.816, 18.345], [0.481, 8.837, 16.843], [0.5, 7.588, 21.083], [1.675, 7.042, 16.596], [5.776, 5.942, 18.348], [0.225, 4.358, 15.46], [0.501, 9.024, 22.609], [7.499, 6.218, 22.549], [3.898, 7.304, 18.669], [2.25, 4.925, 22.181], [7.499, 2.34, 21.083], [0.579, 7.289, 18.975], [2.363, 9.553, 17.15], [0.5, 2.339, 21.082], [5.75, 3.459, 20.787], [5.92, 7.369, 16.975], [4.119, 10.119, 18.711], [0.523, 2.077, 18.929], [5.753, 0.933, 20.601], [9.25, 4.924, 22.182], [0.498, 0.965, 22.553], [0.388, 9.892, 15.246], [3.631, 2.063, 13.109], [9.154, 10.23, 14.822], [5.672, 4.363, 14.608], [7.578, 10.089, 18.922], [2.443, 4.606, 16.764], [5.953, 9.898, 16.975], [8.482, 8.564, 14.336], [2.295, 2.014, 16.949], [7.526, 8.668, 17.4], [7.676, 4.89, 18.127], [9.273, 2.373, 16.971]]}, "structure_after_r2SCAN": {"cell_angstrom": [10.5, 10.5, 28.0], "elements": "O Si O O O O O O O O O O O Si Si Si O O Si Si O O O O Si Si O Si Si O Si O Si O O O O Si O Si Si O O O Si O O O O O Si O O O O O O O Si O Si O Si O O Si Si Si Si O O O O Hf O O O Hf O O O Hf O O Hf O O Hf Hf O O Hf O O O O Hf O O O O Hf Hf O Hf O Hf Hf O Hf O O O Hf O O Hf O O Hf O O O Hf Hf O Hf O O O O Hf Hf O O Hf O O O O O Hf O O Sn Ga Ga O O O O O Sn O O", "tags": "10011000111011110011001000001110011011000111110101101001111000011100110012112122211122112221111112212122222121121222112122112111221221122111222111111111111", "positions_angstrom": [[4.557, 3.224, 14.542], [8.002, 7.991, 6.276], [7.133, 3.147, 7.647], [8.009, 6.52, 9.736], [1.201, 6.714, 10.714], [8.863, 3.274, 5.74], [6.727, 7.056, 5.89], [1.797, 2.548, 8.726], [9.482, 6.965, 12.27], [5.94, 10.231, 13.012], [1.227, 7.399, 13.432], [3.029, 1.208, 6.812], [7.393, 8.397, 11.904], [6.658, 9.821, 11.62], [0.579, 3.511, 12.235], [4.489, 9.53, 13.405], [7.755, 9.486, 5.615], [6.931, 1.698, 5.391], [4.334, 6.467, 12.688], [8.243, 2.756, 13.494], [6.109, 5.636, 8.023], [7.339, 0.576, 7.751], [0.32, 3.362, 10.632], [2.779, 5.827, 8.628], [5.842, 5.8, 6.436], [6.678, 1.872, 8.518], [9.803, 2.257, 8.195], [6.895, 0.259, 6.192], [4.603, 8.785, 9.603], [4.358, 8.108, 12.575], [0.566, 6.613, 12.194], [10.271, 7.116, 8.408], [10.006, 3.238, 6.877], [9.764, 9.64, 12.329], [3.461, 0.262, 13.043], [5.298, 10.439, 6.194], [6.182, 4.84, 10.473], [6.186, 3.338, 11.082], [10.113, 4.796, 7.323], [2.876, 5.554, 7.028], [8.895, 7.682, 9.066], [6.884, 2.329, 10.026], [7.102, 3.155, 12.409], [3.479, 5.829, 13.911], [8.769, 8.33, 12.775], [7.873, 0.268, 11.058], [8.03, 8.326, 7.861], [3.665, 5.965, 11.259], [1.516, 6.285, 6.443], [4.69, 2.873, 11.493], [9.41, 10.247, 10.841], [4.183, 9.732, 8.36], [7.672, 3.786, 14.68], [0.881, 2.665, 6.228], [4.234, 6.1, 6.305], [9.392, 8.923, 9.942], [5.46, 9.803, 10.534], [3.151, 8.174, 9.957], [2.71, 6.619, 10.091], [3.01, 3.944, 6.835], [10.464, 6.344, 6.984], [6.355, 4.455, 5.62], [4.367, 0.51, 7.398], [0.849, 5.061, 12.642], [10.453, 0.841, 10.256], [6.45, 6.108, 9.509], [2.219, 2.569, 7.147], [7.271, 3.165, 6.035], [0.351, 2.233, 9.464], [5.556, 7.461, 9.608], [9.401, 7.14, 5.978], [5.075, 1.674, 8.3], [7.795, 2.454, 18.584], [9.55, 10.492, 21.842], [4.246, 2.414, 18.585], [9.166, 10.356, 16.439], [6.049, 9.029, 20.449], [9.641, 6.463, 18.211], [2.55, 1.252, 20.262], [2.55, 3.777, 20.451], [7.8, 1.286, 22.218], [1.744, 6.033, 14.801], [4.34, 9.075, 14.912], [9.545, 7.776, 16.712], [7.799, 7.91, 20.739], [4.298, 6.536, 22.21], [5.8, 5.817, 13.042], [4.271, 3.558, 16.874], [2.55, 10.494, 21.844], [4.301, 9.344, 22.27], [9.548, 1.246, 20.259], [6.118, 0.995, 18.202], [6.045, 2.396, 16.726], [1.839, 2.677, 12.783], [9.708, 3.108, 12.96], [7.801, 7.603, 18.647], [7.704, 3.533, 16.758], [4.3, 1.286, 22.214], [2.55, 9.027, 20.452], [8.294, 1.26, 14.036], [6.05, 6.503, 20.257], [2.516, 6.291, 18.09], [4.299, 2.661, 20.743], [9.549, 3.772, 20.454], [6.05, 5.246, 21.839], [7.796, 4.096, 22.269], [4.298, 7.912, 20.741], [0.914, 3.58, 16.815], [7.798, 9.344, 22.266], [4.513, 9.045, 16.856], [5.89, 4.894, 16.245], [0.801, 4.093, 22.269], [4.361, 5.086, 18.291], [6.05, 10.495, 21.842], [9.551, 9.023, 20.451], [0.797, 6.534, 22.219], [9.505, 1.103, 18.141], [0.658, 10.423, 18.161], [9.553, 6.496, 20.258], [2.548, 0.932, 18.156], [2.544, 6.5, 20.26], [4.3, 4.096, 22.268], [0.676, 5.108, 18.131], [0.771, 9.13, 16.561], [0.799, 7.907, 20.744], [1.972, 7.341, 16.339], [6.063, 6.231, 18.032], [0.323, 4.751, 15.339], [0.8, 9.343, 22.27], [7.799, 6.537, 22.21], [4.198, 7.598, 18.388], [2.549, 5.244, 21.842], [7.798, 2.659, 20.744], [0.864, 7.613, 18.648], [2.645, 9.878, 16.839], [0.8, 2.658, 20.743], [6.049, 3.778, 20.448], [6.201, 7.635, 16.653], [4.404, 10.423, 18.414], [0.815, 2.387, 18.606], [6.052, 1.252, 20.262], [9.55, 5.244, 21.842], [0.797, 1.284, 22.214], [0.65, 10.067, 14.885], [3.711, 2.195, 13.043], [9.414, 10.406, 14.498], [5.897, 4.578, 14.348], [7.855, 10.374, 18.555], [2.663, 4.866, 16.486], [6.213, 10.157, 16.636], [8.527, 8.725, 14.314], [2.553, 2.296, 16.603], [7.814, 8.929, 16.982], [7.965, 5.198, 17.831], [9.542, 2.636, 16.667]]}, "run_times": ["melt and quench of 2 cells with the learned potential PET-MAD, 64 runs (155 atoms): 1,915 to 4,981 s each on 4 vCPUs (AMD EPYC, Intel Xeon).", "r²SCAN relaxation, 128 runs (155 atoms): 108 to 999 s each on 16 vCPUs (AMD EPYC, Intel Xeon).", "HSE06 single point, 4 runs (155 atoms): 549 to 798 s each on 16 vCPUs (AMD EPYC, Intel Xeon)."]}